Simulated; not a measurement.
{"material": "amorphous SiO₂/largely crystalline HfO₂ with an oxide layer of 50% Dy and 50% La, at 3.6×10¹⁴ cations/cm²", "family": "thinner and thicker dipole layers between amorphous silica and largely crystalline hafnia", "design": {"dopant": "La", "codopant": "Dy", "share": 50, "cations": 4}, "added_cations_1e14_per_cm2": {"Dy": 1.81, "La": 1.81}, "method": "Learned potentials made this structure. NEP89 quenched the two films, and PET-MAD relaxed them, and then, with every mass set to 25 u, melted the middle of the stack at 5000 K, held it at 3200 K for 4.5 ps, cooled it to 1400 K in 9 ps and then to 100 K, and relaxed it. r²SCAN in our DFT code at 500 eV (PAW, Γ point, dipole correction) then relaxed it for up to 12 steps, towards 0.12 eV/Å. Atoms tagged 0 stayed where the potentials put them, and those tagged 2 moved as one body. The undoped stacks' and crystalline oxides' values were calculated beforehand in our DFT code, with the same PAW files. A threshold shift is the vacuum step of a blank, which is the same stack with a layer of HfO₂, less this stack's. The learned potential is poor for open 4f shells, so it melted Y in place of Dy, and only the DFT relaxation tells the two apart. There Dy is trivalent, with its 4f electrons held in the core, so their levels are left out of the gap. The blank's layer has as many cations as this one. What HSE06 adds to the blank is taken from a blank with eight. No cell was tested for whether bonds still join the silica to the hafnia.", "check_against_measurements": "At this dose the method failed its check. With La, Al and Y, mean shifts from the blank were 0.165 V off, where predicting no shift gives 0.166, though the three came out in the measured order. From the stack with no layer, which wasn't the check's zero, they were 0.05 V off. The measured values were interpolated or scaled from other doses, and the other elements and quantities are unchecked at this one. Measured with Dy alone, in other stacks: about −0.25 V from a 1 nm cap, of which an unknown share reached the interface (Van Elshocht et al., Journal of Vacuum Science and Technology B 27, 209, 2009). Measured with La alone, in other stacks: −55 mV for each 10¹⁴/cm² (Suarez-Segovia et al., IEEE Electron Device Letters), and −0.35 V from a cap of unknown dose (Sato et al., VLSI Symposium 2008).", "limits": "There is no silicon channel, gate metal or fixed charge, and the layer was put at the interface by hand. The potentials have no explicit long-range electrostatics. PET-MAD's energies favour large dipoles more than r²SCAN's do, so it probably exaggerates differences between layers. The slab's free faces can set its gap. The melt's height is fixed by an assumed volume for each oxide, which the added thickness mostly repeats.", "note": "This is one small glass. Its step scatters from glass to glass by 0.6 to 1.2 V, depending on the layer, so only the mean of many is a prediction. A state's shares are as our DFT code divides it among the atoms, and another division would give other shares.", "caution": "Some of these results are doubtful; see the notes after them.", "zero_of_the_shifts": "The blank only adds HfO₂ to HfO₂, which should shift nothing, yet its vacuum step lies 0.21 ± 0.05 V from that of the stack with no layer, for an unknown cause. So the zero of these shifts is unsure by about that much, and those from the blank were mostly more negative than the measured ones.", "threshold_shift_of_all_cells_V": {"mean": -0.312, "standard_error": 0.072, "cells": 128, "mean_from_the_stack_with_no_layer": -0.099}, "r2SCAN": {"vacuum_step_hafnia_less_silica_eV": -1.478, "slab_gap_eV": 4.087, "highest_filled_state_shares": {"Si": 0.04, "O": 0.96, "Hf": 0.0, "La": 0.0, "Dy": 0.0}, "lowest_empty_state_shares": {"Si": 0.0, "O": 0.41, "Hf": 0.59, "La": 0.0, "Dy": 0.0}, "threshold_shift_V": 0.812, "largest_force_left_eV_per_angstrom": 0.165, "dopants": {"Dy": {"effective_coordination_number": 4.98, "oxygen_bond_angstrom": 2.25, "share_of_its_oxygens_on_Si": 0.7, "share_of_its_oxygens_on_Hf": 0.3}, "La": {"effective_coordination_number": 5.01, "oxygen_bond_angstrom": 2.392, "share_of_its_oxygens_on_Si": 0.55, "share_of_its_oxygens_on_Hf": 0.55}}, "Si_O_Si_bridges": 43, "oxygens_on_one_Si": 11, "O_O_bonds": 0}, "structure_from_the_learned_potentials": {"cell_angstrom": [10.5, 10.5, 28.0], "elements": "Si O Si O O O O O O Si O O Si O O O Si O O O Si O O O Si O O O O O Si O Si Si Si Si Si Si O O O O O Si Si O O O Si O O Si O Si Si O O Si O Si O O O O Si O O O O O Si O O O O Hf O O O O Hf O O Hf O Hf Hf O O O O O Hf O Hf O Hf O Hf Hf Hf O Hf O Hf O Hf O Hf O O Hf O O Hf O Hf O O O O O O Hf Hf Hf Hf O O O O Hf O O O O O O O O O Hf O O O La O O La O O Dy Dy O", "tags": "1101011001111011100000001111101011110001110010010010100110011011100100011222211212221212111121121112121222112221121122111211122112222222111122121111111111", "positions_angstrom": [[0.241, 3.683, 13.988], [7.663, 1.251, 13.262], [9.562, 9.841, 6.58], [0.208, 7.582, 12.262], [8.583, 8.67, 5.972], [2.304, 1.593, 11.927], [0.014, 1.473, 11.486], [3.155, 3.699, 8.135], [9.185, 4.072, 5.876], [4.074, 6.126, 11.488], [2.139, 10.438, 10.149], [10.319, 9.671, 10.818], [7.775, 7.323, 9.686], [2.905, 9.26, 7.868], [4.315, 8.965, 9.948], [6.065, 3.484, 10.062], [2.747, 9.123, 9.48], [1.441, 1.63, 7.571], [7.373, 2.01, 6.055], [2.531, 6.176, 7.585], [7.741, 3.559, 6.506], [5.068, 5.57, 7.865], [2.299, 7.861, 5.645], [6.284, 1.317, 8.326], [1.243, 0.274, 11.494], [1.353, 3.163, 9.91], [9.401, 7.385, 9.89], [5.268, 5.12, 11.945], [7.872, 5.806, 14.816], [8.574, 0.166, 7.597], [9.187, 5.509, 15.615], [7.752, 3.458, 8.162], [5.469, 8.872, 11.103], [7.036, 2.461, 9.242], [6.559, 4.58, 11.134], [7.742, 2.835, 13.583], [7.122, 0.737, 7.07], [2.515, 6.272, 5.968], [0.587, 4.054, 7.591], [5.938, 10.04, 12.043], [7.207, 2.873, 15.11], [3.637, 5.759, 9.969], [2.121, 0.061, 5.667], [1.067, 1.28, 6.002], [0.282, 8.806, 13.4], [4.037, 5.784, 5.491], [10.129, 0.573, 5.668], [1.644, 7.948, 9.95], [3.575, 5.255, 8.42], [0.416, 9.106, 7.092], [7.318, 3.858, 12.383], [7.108, 8.424, 6.671], [0.677, 8.182, 14.866], [5.492, 5.781, 6.305], [1.964, 9.177, 6.542], [7.05, 8.451, 10.623], [9.214, 4.233, 16.687], [1.657, 3.068, 8.307], [7.347, 8.009, 8.231], [1.195, 2.653, 11.448], [7.276, 5.855, 10.3], [6.373, 9.893, 6.512], [4.914, 7.529, 11.88], [2.905, 6.057, 12.536], [0.168, 8.091, 10.676], [0.985, 2.749, 5.293], [1.237, 5.369, 5.42], [7.993, 1.718, 10.246], [6.233, 7.219, 6.039], [6.572, 4.59, 5.978], [0.334, 4.105, 5.99], [9.452, 6.692, 16.792], [0.538, 9.621, 18.764], [2.331, 8.277, 20.887], [0.568, 3.344, 22.702], [4.08, 7.163, 21.173], [5.826, 5.757, 20.688], [0.514, 1.657, 18.929], [4.082, 1.653, 19.09], [7.584, 0.537, 22.638], [5.781, 0.249, 18.604], [4.076, 3.348, 22.7], [0.574, 0.535, 22.644], [4.074, 1.912, 21.175], [0.018, 5.226, 14.654], [0.58, 7.16, 21.18], [9.322, 5.498, 18.605], [7.572, 3.346, 22.698], [7.604, 4.376, 18.667], [9.329, 9.377, 16.934], [2.17, 6.798, 17.018], [2.407, 1.613, 17.136], [9.322, 4.496, 22.275], [9.209, 1.569, 16.87], [5.832, 5.508, 18.542], [2.318, 0.5, 20.69], [9.306, 0.326, 18.542], [4.051, 4.372, 18.93], [7.411, 2.914, 17.153], [2.322, 4.495, 22.275], [2.315, 0.197, 18.586], [5.824, 3.028, 20.88], [0.596, 8.242, 17.251], [4.072, 5.787, 22.641], [0.57, 1.91, 21.173], [4.086, 8.596, 22.702], [7.48, 8.255, 17.301], [0.491, 6.925, 18.968], [5.825, 4.497, 22.269], [7.58, 8.596, 22.7], [5.83, 8.28, 20.878], [4.061, 8.153, 17.262], [0.528, 4.35, 18.595], [9.323, 5.756, 20.694], [2.304, 5.49, 18.555], [0.926, 2.826, 15.135], [9.333, 9.748, 22.271], [9.334, 8.278, 20.886], [5.687, 4.119, 17.034], [2.321, 9.304, 17.016], [7.58, 9.664, 18.772], [0.585, 8.593, 22.707], [2.451, 4.126, 16.967], [4.079, 2.918, 17.514], [0.747, 2.836, 17.148], [7.575, 1.912, 21.169], [5.833, 9.745, 22.27], [7.693, 6.912, 18.972], [4.027, 9.631, 18.848], [5.827, 0.503, 20.688], [7.571, 5.789, 22.647], [7.58, 7.163, 21.174], [4.077, 0.537, 22.643], [2.321, 3.024, 20.89], [9.328, 0.503, 20.683], [2.316, 5.752, 20.692], [4.11, 7.592, 15.257], [5.742, 1.604, 17.098], [4.057, 6.885, 18.919], [5.954, 6.835, 17.024], [0.574, 5.785, 22.652], [2.331, 9.746, 22.275], [7.59, 1.689, 18.965], [9.322, 3.03, 20.881], [5.736, 9.337, 17.118], [2.249, 6.405, 14.59], [9.315, 3.109, 13.697], [1.003, 3.847, 12.56], [6.12, 7.201, 14.26], [7.395, 8.719, 15.281], [1.442, 9.81, 12.828], [8.417, 0.122, 15.058], [8.21, 0.081, 11.502], [9.39, 9.636, 13.449]]}, "structure_after_r2SCAN": {"cell_angstrom": [10.5, 10.5, 28.0], "elements": "Si O Si O O O O O O Si O O Si O O O Si O O O Si O O O Si O O O O O Si O Si Si Si Si Si Si O O O O O Si Si O O O Si O O Si O Si Si O O Si O Si O O O O Si O O O O O Si O O O O Hf O O O O Hf O O Hf O Hf Hf O O O O O Hf O Hf O Hf O Hf Hf Hf O Hf O Hf O Hf O Hf O O Hf O O Hf O Hf O O O O O O Hf Hf Hf Hf O O O O Hf O O O O O O O O O Hf O O O La O O La O O Dy Dy O", "tags": "1101011001111011100000001111101011110001110010010010100110011011100100011222211212221212111121121112121222112221121122111211122112222222111122121111111111", "positions_angstrom": [[-0.069, 4.105, 13.754], [7.435, 1.486, 13.051], [9.562, 9.841, 6.58], [0.162, 7.799, 12.278], [8.583, 8.67, 5.972], [2.168, 1.84, 11.91], [-0.096, 1.578, 11.427], [3.155, 3.699, 8.135], [9.185, 4.072, 5.876], [3.998, 6.052, 11.494], [2.116, 10.612, 10.106], [10.278, 9.806, 10.744], [7.756, 7.421, 9.688], [2.905, 9.26, 7.868], [4.286, 9.171, 9.965], [6.033, 3.538, 10.004], [2.717, 9.262, 9.481], [1.441, 1.63, 7.571], [7.373, 2.01, 6.055], [2.531, 6.176, 7.585], [7.741, 3.559, 6.506], [5.068, 5.57, 7.865], [2.299, 7.861, 5.645], [6.284, 1.317, 8.326], [1.209, 0.466, 11.441], [1.265, 3.234, 9.854], [9.37, 7.481, 9.939], [5.212, 5.056, 11.874], [7.487, 6.415, 14.633], [8.574, 0.166, 7.597], [8.847, 6.069, 15.324], [7.752, 3.458, 8.162], [5.407, 8.868, 11.081], [7.003, 2.489, 9.225], [6.523, 4.689, 11.024], [7.631, 3.051, 13.39], [7.122, 0.737, 7.07], [2.515, 6.272, 5.968], [0.587, 4.054, 7.591], [5.838, 9.784, 12.301], [7.022, 3.257, 14.865], [3.536, 5.726, 9.972], [2.121, 0.061, 5.667], [1.067, 1.28, 6.002], [0.24, 9.075, 13.349], [4.037, 5.784, 5.491], [10.129, 0.573, 5.668], [1.63, 8.091, 9.98], [3.575, 5.255, 8.42], [0.416, 9.106, 7.092], [7.501, 4.118, 12.183], [7.108, 8.424, 6.671], [0.555, 8.484, 14.823], [5.492, 5.781, 6.305], [1.964, 9.177, 6.542], [6.995, 8.592, 10.564], [8.924, 4.802, 16.412], [1.657, 3.068, 8.307], [7.347, 8.009, 8.231], [1.005, 2.823, 11.385], [7.186, 5.979, 10.218], [6.373, 9.893, 6.512], [4.84, 7.467, 11.692], [2.898, 6.034, 12.619], [0.142, 8.231, 10.674], [0.985, 2.749, 5.293], [1.237, 5.369, 5.42], [7.963, 1.772, 10.234], [6.233, 7.219, 6.039], [6.572, 4.59, 5.978], [0.334, 4.105, 5.99], [9.24, 7.228, 16.496], [0.322, 10.25, 18.547], [2.084, 8.929, 20.626], [0.321, 3.996, 22.441], [3.833, 7.816, 20.912], [5.578, 6.409, 20.427], [0.283, 2.297, 18.722], [3.826, 2.286, 18.834], [7.337, 1.189, 22.378], [5.509, 0.873, 18.338], [3.829, 4.0, 22.439], [0.327, 1.187, 22.384], [3.826, 2.565, 20.914], [-0.489, 5.67, 14.204], [0.333, 7.813, 20.919], [9.069, 6.128, 18.338], [7.325, 3.998, 22.437], [7.356, 5.012, 18.41], [9.131, 9.954, 16.746], [1.964, 7.426, 16.881], [2.139, 2.284, 16.904], [9.075, 5.148, 22.014], [9.144, 2.162, 16.639], [5.599, 6.14, 18.286], [2.071, 1.152, 20.429], [9.105, 0.929, 18.316], [3.838, 4.982, 18.692], [7.14, 3.524, 16.906], [2.075, 5.148, 22.014], [2.071, 0.834, 18.333], [5.577, 3.68, 20.619], [0.385, 8.824, 17.02], [3.825, 6.439, 22.38], [0.323, 2.562, 20.912], [3.839, 9.248, 22.441], [7.21, 8.905, 17.061], [0.217, 7.544, 18.731], [5.578, 5.149, 22.008], [7.332, 9.248, 22.439], [5.583, 8.932, 20.617], [3.781, 8.764, 17.015], [0.286, 4.976, 18.306], [9.076, 6.408, 20.433], [2.088, 6.094, 18.349], [0.88, 3.646, 14.938], [9.086, 10.401, 22.01], [9.086, 8.93, 20.625], [5.462, 4.747, 16.759], [2.068, 9.95, 16.761], [7.326, 10.324, 18.506], [0.338, 9.245, 22.446], [2.277, 4.835, 16.695], [3.838, 3.549, 17.254], [0.458, 3.45, 16.922], [7.328, 2.564, 20.908], [5.586, 10.398, 22.009], [7.466, 7.548, 18.716], [3.768, 10.26, 18.612], [5.58, 1.156, 20.427], [7.324, 6.441, 22.386], [7.333, 7.815, 20.913], [3.829, 1.189, 22.382], [2.074, 3.676, 20.629], [9.081, 1.155, 20.422], [2.069, 6.404, 20.431], [3.759, 8.058, 15.07], [5.466, 2.236, 16.859], [3.828, 7.509, 18.695], [5.697, 7.486, 16.802], [0.327, 6.437, 22.391], [2.084, 10.398, 22.014], [7.37, 2.335, 18.671], [9.075, 3.683, 20.62], [5.451, 9.962, 16.858], [2.059, 6.521, 14.624], [9.233, 3.049, 13.729], [0.608, 4.122, 12.283], [5.807, 7.965, 14.066], [7.228, 9.404, 15.102], [1.442, 10.006, 12.758], [8.422, 0.669, 14.882], [8.205, 0.15, 11.468], [9.396, 9.984, 13.378]]}, "notes_on_the_results": {"known_limit": "Where our DFT code holds a lanthanide's 4f shell in the core, it uses pslibrary's PAW files with an added f projector. That projector was set by agreement with VASP, so a repeat in VASP isn't wholly independent. "}, "run_times": ["melt and quench of 2 cells with the learned potential PET-MAD, 64 runs (154 atoms): 1,974 to 5,751 s each on 4 vCPUs (AMD EPYC, Intel Xeon).", "r²SCAN relaxation in our DFT code, 128 runs (154 atoms): 101 to 719 s each on 16 vCPUs (AMD EPYC, Intel Xeon).", "HSE06 single point in our DFT code, 4 runs (154 atoms): 476 to 935 s each on 16 vCPUs (AMD EPYC, Intel Xeon)."]}